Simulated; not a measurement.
{"formula": "NiPt2Cu4", "space_group": "P1", "property": "electric field gradients and quadrupole couplings", "method": {"name": "r²SCAN", "program": "our DFT code", "known_error": "These runs use our DFT code's usual PAW data, as the ground state did."}, "notes": ["The gradients are for atoms at rest. Vzz is the tensor's principal value of largest size. A coupling is the size of eQVzz/h, for the isotope's tabulated quadrupole moment Q (Stone, IAEA, INDC(NDS)-0833, 2021). A site's number counts its element's sites in the structure's order.", "Spin–orbit coupling is left out, which can move the gradients at and beside Pt. In our tests it moved some heavy elements' by next to nothing, and Bi's in Bi₂Se₃ by over half.", "The gradients are those of the magnetic state, whose order, uneven filling of the orbitals or slight distortion can give a site a gradient or an asymmetry that the structure's symmetry forbids. Where it makes a site's atoms differ, the largest is given. An NQR line leaves out the hyperfine field of that order, which would split it.", "The remaining notes are on the crystal's structure and ground state.", "r²SCAN can give a metal moments that are too large, or that the real one lacks, and can choose the wrong order."], "caution": "Some of these results are doubtful; see the notes after them.", "values": {"sites": {"Ni1": {"Vzz_1e21_V_per_m2": 2.55, "asymmetry": 0.97, "isotope": "61Ni", "quadrupole_coupling_size_MHz": 10.0, "highest_NQR_line_MHz": 5.72}, "Ni2": {"Vzz_1e21_V_per_m2": -4.29, "asymmetry": 0.91, "isotope": "61Ni", "quadrupole_coupling_size_MHz": 16.8, "highest_NQR_line_MHz": 9.48}, "Pt1": {"Vzz_1e21_V_per_m2": -6.49, "asymmetry": 0.8, "Vzz_axis": "along a"}, "Pt2": {"Vzz_1e21_V_per_m2": 6.35, "asymmetry": 0.89, "Vzz_axis": "at 28° to its shortest bond (to Ni)"}, "Pt3": {"Vzz_1e21_V_per_m2": -3.38, "asymmetry": 0.92, "Vzz_axis": "at 76° to its shortest bond (to Ni)"}, "Pt4": {"Vzz_1e21_V_per_m2": 5.31, "asymmetry": 0.88, "Vzz_axis": "at 83° to its shortest bond (to Cu)"}, "Cu1": {"Vzz_1e21_V_per_m2": 1.13, "asymmetry": 0.52, "isotope": "63Cu", "quadrupole_coupling_size_MHz": 6.03, "highest_NQR_line_MHz": 3.15}, "Cu2": {"Vzz_1e21_V_per_m2": -1.42, "asymmetry": 0.92, "isotope": "63Cu", "quadrupole_coupling_size_MHz": 7.56, "highest_NQR_line_MHz": 4.28}, "Cu3": {"Vzz_1e21_V_per_m2": -1.67, "asymmetry": 0.48, "isotope": "63Cu", "quadrupole_coupling_size_MHz": 8.86, "highest_NQR_line_MHz": 4.6}, "Cu4": {"Vzz_1e21_V_per_m2": -1.7, "asymmetry": 0.96, "isotope": "63Cu", "quadrupole_coupling_size_MHz": 9.04, "highest_NQR_line_MHz": 5.17}, "Cu5": {"Vzz_1e21_V_per_m2": -1.34, "asymmetry": 0.33, "isotope": "63Cu", "quadrupole_coupling_size_MHz": 7.15, "highest_NQR_line_MHz": 3.64}, "Cu6": {"Vzz_1e21_V_per_m2": -1.71, "asymmetry": 0.18, "isotope": "63Cu", "quadrupole_coupling_size_MHz": 9.09, "highest_NQR_line_MHz": 4.57}, "Cu7": {"Vzz_1e21_V_per_m2": -1.47, "asymmetry": 0.25, "isotope": "63Cu", "quadrupole_coupling_size_MHz": 7.83, "highest_NQR_line_MHz": 3.96}, "Cu8": {"Vzz_1e21_V_per_m2": -2.27, "asymmetry": 0.76, "isotope": "63Cu", "quadrupole_coupling_size_MHz": 12.1, "highest_NQR_line_MHz": 6.6}}}, "structure": {"cell": {"a": 5.062, "b": 6.181, "c": 6.755, "alpha": 64.25, "beta": 69.33, "gamma": 74.34}, "sites": [["Ni", "1a", 0, 0, 0], ["Ni", "1a", 0.1919, 0.7586, 0.5477], ["Pt", "1a", 0.1423, 0.5805, 0.2736], ["Pt", "1a", 0.6091, 0.4756, 0.4058], ["Pt", "1a", 0.7645, 0.0296, 0.6969], ["Pt", "1a", 0.8597, 0.4242, 0.7267], ["Cu", "1a", 0.0505, 0.1797, 0.2581], ["Cu", "1a", 0.2861, 0.1291, 0.5731], ["Cu", "1a", 0.3288, 0.3267, 0.8449], ["Cu", "1a", 0.4179, 0.7157, 0.8503], ["Cu", "1a", 0.4734, 0.9081, 0.1219], ["Cu", "1a", 0.5671, 0.2752, 0.1471], ["Cu", "1a", 0.7063, 0.8622, 0.424], ["Cu", "1a", 0.9086, 0.6125, 0.9782]], "relaxed_in": "r²SCAN", "starting_structure": "a calculated one from the Alexandria database"}, "ground_state": {"method": "r²SCAN", "program": "our DFT code", "energy_above_hull_meV_per_atom": 81, "magnetic_order": "ferromagnetic", "kind_of_order_is_decided_in_this_method": false}, "notes_on_the_results": {"notes": ["By Löwdin's projections in our DFT code, Pt1's d orbitals hold 9.14 electrons, and dxy + dx²−y² − (dxz + dyz)/2 − dz² is +0.07, with z along the axis of Vzz; Pt2's d orbitals hold 9.13 electrons, and dxy + dx²−y² − (dxz + dyz)/2 − dz² is −0.06, with z along the axis of Vzz; Pt4's d orbitals hold 9.17 electrons, and dxy + dx²−y² − (dxz + dyz)/2 − dz² is −0.03, with z along the axis of Vzz. These counts move charge from anions to cations, so they compare only between sites with like neighbours, and to about 0.03 electron. A positive imbalance makes Vzz more positive, but uneven p orbitals, which aren't counted, often outweigh it.", "The gradient at Pt1, Pt2, Pt3 and Pt4 is what is left of large parts that cancel.", "The gradient at Ni1 and Ni2 is less sure than the known error says. In our repeats of gradients over 0.3 × 10²¹ V/m² that passed our other checks, our DFT code's and VASP's sizes differed by over a quarter at 17 of 48 sites of Ni, against 4% of the sites of most other elements.", "At Ni1, Ni2, Cu1, Cu2, Cu3, Cu4, Cu5, Cu6, Cu7 and Cu8, a coarser mesh of k-points may change the gradient by up to a quarter, or by 0.04 × 10²¹ V/m² where it is small.", "We haven't compared a gradient at Pt1, Pt2, Pt3 and Pt4 with measurement, so the known error doesn't cover it.", "Where the asymmetry is near 1, Vzz's sign and axis say little.", "The remaining notes are on the crystal's structure and ground state.", "The magnetic order is undecided, since the lowest states are too close to rank with confidence."]}, "run_times": {"this_property": ["Our DFT code, r²SCAN single point with electric field gradients (14 atoms, 1,170 k-points, spin-polarised): 8.1 min on 16 vCPUs (Intel Xeon).", "Our DFT code, r²SCAN single point with electric field gradients on a coarser k-mesh as a check (14 atoms, 560 k-points, spin-polarised): 7.4 min on 16 vCPUs (Intel Xeon).", "Our DFT code, r²SCAN single point (14 atoms, 576 k-points, spin-polarised): 18 min on 16 vCPUs (Intel Xeon).", "Together these used 8.8 vCPU-hours."]}}